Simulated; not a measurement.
{"formula": "V4CoIr4", "space_group": "I4/mmm", "property": "magnetic ground state among collinear orders", "method": {"name": "r²SCAN", "program": "dft", "known_error": "On metals of V to Ni other than oxides and halides in our tests, it told rightly whether a magnet has a net moment or is an antiferromagnet in 82 of 96, made strong magnets' net moments 14% too large on average, and gave moments to 13 of 22 that have no magnetic order. Its competing phases and elements may have used any of our builds. Put on one zero, their energies agreed within 0.13 meV per atom in nine of ten, but about one magnetic run in fifty ended in another state."}, "notes": ["The values leave out spin–orbit coupling.", "r²SCAN puts the magnetic metals Cr, Fe and Co too low in energy beside many of their compounds, so one that has been made can seem unstable, most of all where that element is among its competing phases."], "structure": {"cell": {"a": 8.1, "c": 3.663}, "sites": [["V", "8i", 0.3196, 0, 0], ["Co", "2a", 0, 0, 0], ["Ir", "8h", 0.3363, 0.3363, 0]], "relaxed_in": "r²SCAN", "starting_structure": "a calculated one from the Alexandria database"}, "values": {"magnetic_order": "none", "kind_of_order_is_decided_in_this_method": true, "net_moment_μB_per_formula_unit": 0.0}, "ground_state": {"method": "r²SCAN", "program": "dft", "energy_above_hull_meV_per_atom": 122}, "notes_on_the_results": {"notes": ["No lower state came from starting with parallel or opposed spins."]}}